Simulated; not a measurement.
{"formula": "Y2Ir5B2", "space_group": "R-3m", "property": "electric field gradients and quadrupole couplings", "method": {"name": "r²SCAN", "program": "dft", "known_error": "These runs use's own PAW data, which differ from the ground state's."}, "notes": ["The gradients are for atoms at rest. Vzz is the tensor's principal value of largest size. A coupling is the size of eQVzz/h, for the isotope's tabulated quadrupole moment Q (Stone, IAEA, INDC(NDS)-0833, 2021). A site's number counts its element's sites in the structure's order.", "Spin–orbit coupling is left out, which can move the gradients at and beside Ir. In our tests it moved some heavy elements' by next to nothing, and Bi's in Bi₂Se₃ by over half."], "caution": "Some of these results are doubtful; see the notes after them.", "values": {"sites": {"Y1": {"Vzz_1e21_V_per_m2": -0.65, "asymmetry": 0.0}, "Y2": {"Vzz_1e21_V_per_m2": 8.24, "asymmetry": 0.0}, "Ir1": {"Vzz_1e21_V_per_m2": -26.7, "asymmetry": 0.0, "Vzz_axis": "along c", "isotope": "191Ir", "quadrupole_coupling_size_MHz": 527, "highest_NQR_line_MHz": 263}, "Ir2": {"Vzz_1e21_V_per_m2": 13.1, "asymmetry": 0.87, "Vzz_axis": "along c", "isotope": "191Ir", "quadrupole_coupling_size_MHz": 258, "highest_NQR_line_MHz": 145}, "Ir3": {"Vzz_1e21_V_per_m2": -18.2, "asymmetry": 0.53, "Vzz_axis": "at 52° to its shortest bond (to B)", "isotope": "191Ir", "quadrupole_coupling_size_MHz": 359, "highest_NQR_line_MHz": 188}, "B1": {"Vzz_1e21_V_per_m2": -0.29, "asymmetry": 0.0, "isotope": "11B", "quadrupole_coupling_size_MHz": 0.283, "highest_NQR_line_MHz": 0.141}, "B2": {"Vzz_1e21_V_per_m2": -0.13, "asymmetry": 0.0, "isotope": "11B", "quadrupole_coupling_size_MHz": 0.13, "highest_NQR_line_MHz": 0.065}}}, "structure": {"cell": {"a": 5.433, "c": 31.605}, "sites": [["Y", "6c", 0, 0, 0.3483], ["Y", "6c", 0, 0, 0.4503], ["Ir", "3a", 0, 0, 0], ["Ir", "9d", 0.5, 0, 0.5], ["Ir", "18h", 0.1643, 0.8357, 0.9296], ["B", "6c", 0, 0, 0.1175], ["B", "6c", 0, 0, 0.2163]], "relaxed_in": "r²SCAN", "starting_structure": "a guess, made by putting other elements into another crystal's structure, and relaxing or resizing it with learned potentials"}, "ground_state": {"method": "r²SCAN", "program": "dft", "energy_above_hull_meV_per_atom": 0, "magnetic_order": "none"}, "notes_on_the_results": {"notes": ["By Löwdin's projections in the DFT code, Ir1's d orbitals hold 7.93 electrons, and dxy + dx²−y² − (dxz + dyz)/2 − dz² is +0.10, with z along the axis of Vzz; Ir2's d orbitals hold 7.88 electrons, and dxy + dx²−y² − (dxz + dyz)/2 − dz² is +0.07, with z along the axis of Vzz; Ir3's d orbitals hold 7.93 electrons, and dxy + dx²−y² − (dxz + dyz)/2 − dz² is +0.28, with z along the axis of Vzz. These counts move charge from anions to cations, so they compare only between sites with like neighbours, and to about 0.03 electron. A positive imbalance makes Vzz more positive, but uneven p orbitals, which aren't counted, often outweigh it.", "The gradient at Ir1, Ir2 and Ir3 is less sure than the known error says.", "At Y1, Y2, B1 and B2, a coarser mesh of k-points may change the gradient by up to a quarter, or by 0.04 × 10²¹ V/m² where it is small.", "Where the asymmetry is near 1, Vzz's sign and axis say little."]}, "run_times": {"this_property": ["r²SCAN single point with electric field gradients (18 atoms, 722 k-points): 86 s on 4 vCPUs (Intel Xeon).", "r²SCAN single point with electric field gradients on a coarser k-mesh as a check (18 atoms, 392 k-points): 42 s on 4 vCPUs (Intel Xeon).", "r²SCAN single point (18 atoms, 392 k-points): 16 s on 16 vCPUs (Intel Xeon).", "Together these used 13 vCPU-minutes."]}}